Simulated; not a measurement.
{"formula": "AuSe", "space_group": "C2/m", "property": "relaxed structure and ground state", "method": {"name": "r²SCAN", "program": "dft", "spin_orbit_shift_from": {"band gap": "r²SCAN+SOC", "formation energy": "r²SCAN+SOC"}, "in_general": "The crystal is relaxed with density functional theory in a plane-wave PAW code, using r²SCAN, a meta-GGA functional, with spin. DFT starts from a learned potential's guess (PET-MAD or PET-OMat) where that lies near the starting structure, and from the starting structure too where the guess goes far. A few collinear magnetic orders are tried wherever a moment survives, and the relaxation keeps the starting symmetry unless such an order lowers it. All this is at 0 K, for perfectly ordered crystals, without zero-point energy, spin–orbit coupling, a Hubbard U or long-range dispersion forces.", "caveats": ["Another known form has the same space group, so a measurement may be of that."]}, "values": {"volume_Å3_per_atom": 25.08, "density_g_per_cm3": 9.13, "formation_energy_eV_per_atom": -0.132, "cohesive_energy_eV_per_atom": 3.11, "band_gap_eV": 0.25, "least_direct_gap_eV": 1.21, "formation_energy_with_spin_orbit_eV_per_atom": -0.126, "band_gap_with_spin_orbit_eV": 0.2, "magnetic_order": "none"}, "structure": {"cell": {"a": 8.82, "b": 3.691, "c": 6.362, "beta": 104.33}, "sites": [["Au", "2a", 0, 0, 0], ["Au", "2d", 0, 0.5, 0.5], ["Se", "4i", 0.1483, 0, 0.726]], "relaxed_in": "r²SCAN", "starting_structure": "a measured one from the Crystallography Open Database", "before_relaxation": {"space_group": "C2/m", "cell": {"a": 8.355, "b": 3.663, "c": 6.262, "beta": 106.03}, "sites": [["Au", "2a", 0, 0, 0], ["Au", "2d", 0, 0.5, 0.5], ["Se", "4i", 0.162, 0, 0.732]]}}, "measured": ["Measured at an unlisted temperature: a = 8.355 Å, b = 3.663 Å, c = 6.262 Å and β = 106.03° (Rabenau and Schulz, Journal of the Less Common Metals, 1976; COD 1510294). The relaxed volume is 8.9% larger. In the measured cell, the relaxed fractional coordinates put every atom within 0.11 Å of its measured place."], "notes_on_the_results": {"notes": ["Relaxed AuSe: space group C2/m, 4 atoms in the primitive cell, 25.08 Å³ per atom, 9.13 g/cm³", "Neighbours: Au1 has 2 Se at 2.42 Å (180° apart). Au2 has 4 Se at 2.50 Å [AuSe₄ square, angles 85 to 95°]. Se has 3 Au (1 at 2.42 and 2 at 2.50 Å). The shortest Au–Au distance is 3.68 Å.", "The strongest bonds, judged by their lengths, form layers, and the shortest contact between those is Au–Se at 3.66 Å.", "Formation energy: −0.132 eV per atom, from fcc Au (space group Fm-3m) and trigonal Se (space group P3_121).", "Magnetism: no moments survive from a start with parallel spins.", "Band gap (r²SCAN): 0.25 eV, indirect, from the zone-boundary point k = (1, 0, −0.5) to a point near k = (1, 0.29, 0). The least direct gap is 1.21 eV, at a point near k = (0.83, 0.26, 0.14). Here k is in the reciprocal axes of the conventional cell.", "Band gap in r²SCAN, with spin–orbit coupling: 0.20 eV, against 0.25 eV without it. With it the least direct gap is 1.19 eV.", "In r²SCAN the coupling raises the formation energy by 0.006 eV per atom, to −0.126."]}, "run_times": {"this_calculation": ["r²SCAN single point, 3 runs (4 atoms): from 5 s (98 k-points, spin-polarised) to 9 s (400 k-points) on 4 vCPUs (AMD EPYC), summing to 20 s.", "r²SCAN relaxation (4 atoms, 192 k-points, 8 steps): 11 s on 4 vCPUs (AMD EPYC).", "r²SCAN relaxation (4 atoms, 400 k-points, 2 steps): 3 s on 16 vCPUs (AMD EPYC).", "r²SCAN single point with band energies, 3 runs (4 atoms, 240 k-points): from 7 s (bands at 60 k-points) to 16 s (bands at 355 k-points) on 4 vCPUs (AMD EPYC), summing to 31 s.", "r²SCAN+SOC single point with band energies (4 atoms, 120 k-points, bands at 14 k-points): 9 s on 4 vCPUs (AMD EPYC).", "Together these used 5.5 vCPU-minutes."]}}